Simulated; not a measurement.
{"formula": "Hf2Zr3Rh3", "space_group": "Immm", "property": "electric field gradients and quadrupole couplings", "method": {"name": "r²SCAN", "program": "dft", "known_error": "In our tests on 74 crystals, 83 quadrupole couplings of various elements lay typically 10% from the measured ones, and within 25% four times in five, though small ones can be far off."}, "notes": ["The gradients are for atoms at rest. Vzz is the tensor's principal value of largest size. A coupling is the size of eQVzz/h, for the isotope's tabulated quadrupole moment Q (Stone, IAEA, INDC(NDS)-0833, 2021). A site's number counts its element's sites in the structure's order.", "Spin–orbit coupling is left out, which can move the gradients at and beside Hf. In our tests it moved some heavy elements' by next to nothing, and Bi's in Bi₂Se₃ by over half."], "caution": "Some of these results are doubtful; see the notes after them.", "structure": {"cell": {"a": 3.407, "b": 4.729, "c": 18.511}, "sites": [["Hf", "4i", 0, 0, 0.2383], ["Zr", "2a", 0, 0, 0], ["Zr", "4j", 0.5, 0, 0.3806], ["Rh", "2c", 0.5, 0.5, 0], ["Rh", "4j", 0.5, 0, 0.1197]], "relaxed_in": "r²SCAN", "starting_structure": "a calculated one from the Alexandria database"}, "values": {"sites": {"Hf": {"Vzz_1e21_V_per_m2": 14.0, "asymmetry": 0.73, "Vzz_axis": "along b", "isotope": "177Hf", "quadrupole_coupling_size_MHz": 1139, "highest_NQR_line_MHz": 230}, "Zr1": {"Vzz_1e21_V_per_m2": 1.5, "asymmetry": 0.95, "isotope": "91Zr", "quadrupole_coupling_size_MHz": 6.4, "highest_NQR_line_MHz": 1.71}, "Zr2": {"Vzz_1e21_V_per_m2": 0.62, "asymmetry": 0.58, "isotope": "91Zr", "quadrupole_coupling_size_MHz": 2.63, "highest_NQR_line_MHz": 0.746}, "Rh1": {"Vzz_1e21_V_per_m2": -3.74, "asymmetry": 0.57}, "Rh2": {"Vzz_1e21_V_per_m2": -3.46, "asymmetry": 0.4}}}, "ground_state": {"method": "r²SCAN", "program": "dft", "energy_above_hull_meV_per_atom": 100, "magnetic_order": "none"}, "notes_on_the_results": {"notes": ["At Zr1, Zr2, Rh1 and Rh2, a coarser mesh of k-points may change the gradient by up to a quarter, or by 0.04 × 10²¹ V/m² where it is small.", "Where the asymmetry is near 1, Vzz's sign and axis say little."]}, "run_times": {"this_property": ["r²SCAN single point with electric field gradients, 2 runs (8 atoms): 20 s (1,280 k-points) and 31 s (3,125 k-points) on 16 vCPUs (AMD EPYC)."]}}